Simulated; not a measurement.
{"formula": "CeIr2", "space_group": "Fd-3m", "property": "relaxed structure and ground state", "method": {"name": "MS2", "program": "VASP 6.6.1", "in_general": "The crystal is relaxed with density functional theory in VASP, a plane-wave PAW code, using MS2, a meta-GGA functional, with spin. DFT starts from a learned potential's guess (PET-MAD or PET-OMat) where that lies near the starting structure, and from the starting structure too where the guess goes far. A few collinear magnetic orders are tried wherever a moment survives, and the relaxation keeps the starting symmetry unless such an order lowers it. All this is at 0 K, for perfectly ordered crystals, without zero-point energy, spin–orbit coupling, a Hubbard U or long-range dispersion forces. VASP gives the energies, forces and stresses, and our own optimiser moves the atoms and the cell, with the stress corrected for the finite cutoff. In our tests, runs on one structure settled in states up to 0.17 eV per atom apart, and volumes were up to 8% too small."}, "notes": ["Ce's 4f electrons are in the valence. Functionals often place such levels poorly, and we haven't tested MS2 on them."], "values": {"volume_Å3_per_atom": 17.67, "density_g_per_cm3": 16.43, "formation_energy_eV_per_atom": -0.716, "band_gap_eV": 0.0, "magnetic_order": "none"}, "structure": {"origin_choice": 2, "cell": {"a": 7.514}, "sites": [["Ce", "8a", 0.125, 0.125, 0.125], ["Ir", "16d", 0.5, 0.5, 0.5]], "relaxed_in": "MS2", "starting_structure": "a calculated one from the Materials Project", "before_relaxation": {"space_group": "Fd-3m", "origin_choice": 2, "cell": {"a": 7.595}, "sites": [["Ce", "8a", 0.125, 0.125, 0.125], ["Ir", "16d", 0.5, 0.5, 0.5]]}}, "notes_on_the_results": {"notes": ["Relaxed CeIr₂: space group Fd-3m, 6 atoms in the primitive cell, 17.67 Å³ per atom, 16.43 g/cm³", "Neighbours: Ce has 12 Ir at 3.11 Å and 4 Ce at 3.25 Å. Ir has 6 Ir at 2.66 Å and 6 Ce at 3.11 Å [icosahedron].", "Formation energy: −0.716 eV per atom, from fcc Ce (space group Fm-3m) and fcc Ir (space group Fm-3m).", "Magnetism: no moments. No lower state came from starting with parallel or opposed spins.", "Band gap (MS2): none, so it is a metal. The density of states at the Fermi level, averaged over about 0.1 eV, is 1.61 per eV per atom."]}, "run_times": {"this_calculation": ["VASP, MS2 single point, 8 runs: from 91 s (6 atoms, 6×6×6 k-mesh, light settings) to 9.8 min (12 atoms, 108 k-points, spin-polarised, light settings) on 4 vCPUs, summing to 38 min.", "The learned potential PET-OMat, finite-difference Hessian to precondition DFT's relaxation (6 atoms): 15 s on 4 vCPUs (Intel Xeon).", "VASP, MS2 relaxation (6 atoms, 6×6×6 k-mesh, 3 steps): 5.2 min on 4 vCPUs (AMD EPYC).", "VASP, MS2 single point with band energies (6 atoms, 432 k-points, bands at 45 k-points): 5.3 min on 4 vCPUs (AMD EPYC).", "Together these used 3.3 vCPU-hours."]}}